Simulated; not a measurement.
{"formula": "MnAl12", "space_group": "Im-3", "property": "magnetic ordering temperature, exchange couplings and magnons", "method": {"name": "r²SCAN linear response, with a classical Monte Carlo", "program": "The DFT code and UppASD 6.0.2"}, "notes": ["The spins are turned slightly, with all the electrons free to relax, and the energy is mapped on E = −Σ J e·e over pairs of unit vectors, so a positive J favours parallel spins.", "The Curie–Weiss temperature is much rougher than an ordering temperature, and can have the wrong sign where couplings compete.", "A coupling's neighbours are the number of such pairs that an atom of its first site has, on average.", "The remaining notes are on the crystal's structure and ground state.", "r²SCAN can give a metal moments that are too large, or that the real one lacks, and can choose the wrong order."], "caution": "Some of these results are doubtful; see the notes after them.", "values": {"neel_temperature_K": 488, "mean_field_temperature_K": 612, "curie_weiss_temperature_K": -564, "model_keeps_the_order": true, "magnon_bandwidth_meV": 312, "fastest_magnon_speed_km_per_s": 170, "mean_spins_with_what_they_induce_μB": {"Mn": 1.12}, "chief_couplings": [{"pair": "Mn–Mn", "distance_Å": 6.46, "neighbours": 8, "spins": "opposed", "J_meV": -16.7}, {"pair": "Mn–Mn", "distance_Å": 7.46, "neighbours": 6, "spins": "parallel", "J_meV": 3.2}, {"pair": "Mn–Mn", "distance_Å": 10.55, "neighbours": 12, "spins": "parallel", "J_meV": -0.9}, {"pair": "Mn–Mn", "distance_Å": 12.37, "neighbours": 24, "spins": "opposed", "J_meV": -0.9}, {"pair": "Mn–Mn", "distance_Å": 12.92, "neighbours": 8, "spins": "parallel", "J_meV": -0.9}, {"pair": "Mn–Mn", "distance_Å": 14.91, "neighbours": 6, "spins": "parallel", "J_meV": 1.6}]}, "structure": {"cell": {"a": 7.457}, "sites": [["Mn", "2a", 0, 0, 0], ["Al", "24g", 0, 0.1868, 0.3042]], "relaxed_in": "r²SCAN", "starting_structure": "a calculated one from the Materials Project"}, "ground_state": {"method": "r²SCAN", "program": "dft", "energy_above_hull_meV_per_atom": 3, "magnetic_order": "antiferromagnetic"}, "notes_on_the_results": {"notes": ["In this calculation it is a metal.", "All of one atom's couplings add up to: Mn +158 meV. In such a sum each counts as positive where it favours this order. The model fades them out between 12 and 24 Å, and each sum is of the faded ones, though the chief couplings are given whole. In the model, parallel spins lie 152 meV per spin above this order, with the structure held.", "In the model this order is stable against every small turn, so no spiral, canting or other order lies lower.", "Moments this small change their size as they turn, which the model leaves out, so the temperatures may be wrong by a factor of two or more.", "The magnons are from linear spin-wave theory without anisotropy. The higher magnons would be broadened by the electrons' spin flips. The model holds these small moments at a fixed size, so its magnons may be far off.", "The response is on a k-mesh of 250 points, with a smearing of 0.1 eV.", "A metal's distant couplings converge slowly. In our test on 142 metals of up to 16 atoms, by the force theorem, a k-mesh 1.5 times as fine, with the couplings faded out by 36 Å, changed the mean-field temperature by a median 1%. It changed those stiffnesses and magnon speeds that we would give as values by a median 3%, and one in ten by over 14%, and it reversed the order's stability against small turns in 9 of the metals."]}, "run_times": {"this_property": ["r²SCAN single point (26 atoms, 54 k-points, spin-polarised, light settings): 9 s on 4 vCPUs (AMD EPYC).", "r²SCAN single point with exchange couplings (26 atoms, 250 k-points, spin-polarised): 9.2 min on 8 vCPUs (Intel Xeon).", "UppASD, classical Heisenberg Monte Carlo temperature scan with the model's ground state and spin waves (2 spins and 282 couplings per cell, supercells of some thousands of spins): 3.3 min on 2 vCPUs (AMD EPYC).", "Together these used 81 vCPU-minutes."]}}